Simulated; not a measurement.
{"formula": "Rb2BaOsO4", "space_group": "I-4", "property": "orbital make-up of the electronic states", "method": {"name": "r²SCAN, with Löwdin's projections of the states", "program": "our DFT code", "known_error": "In our tests on 61 crystals, our DFT code and VASP agreed within 0.05 eV on a centre and 1 point on a share nine times in ten, but another choice of orbitals often changes a share by 10 to 60% of itself, and typically moves a centre by 0.1 eV, or by 0.3 for an early metal's d and 0.7 for a metal's p."}, "notes": ["Our DFT code projects the states on free atoms' orbitals, made orthogonal by Löwdin's method, and our own script averages over energy, so counts and shares are approximate.", "A shell's centre is the mean energy of the middle 80% of its filled states, over all its element's atoms, and its marks are the means around their 10% and 90% points. Its count includes its share of the bonds, so a formally empty shell has one too.", "What a shell has below the lowest energy that is counted, as in the 2s bands of N, O and F, is left out, so its count can be short.", "Energies are from the valence-band top, and states are counted down to −12 eV, or −17 for Rb 4p and Ba 5p. A shell may have gaps between its marks, so its centre is a mean and needn't be a level. Weight in a distant band can pull a mark far out, and the centre too.", "The shares of the highest filled and the lowest empty state are means over any states that are degenerate with them. Those within 0.3 eV can differ, since a flatter band nearby can outweigh that state.", "The rest of the states lies in shells that aren't named, such as most elements' outer s, or in no orbital, as between the atoms. Most metals' empty p shells aren't projected on, so their neighbours' counts and shares take in part of that weight.", "The empty d shell of Ba is projected on for the shares, and not for the counts.", "The d shell of Ba is wide enough to take in part of the neighbours' states, so its weight in the filled states can be too high.", "These states are calculated without spin–orbit coupling, which would split Ba 5p, Os 5d and Rb 4p.", "The remaining notes are on the crystal's structure and ground state.", "With spin–orbit coupling a gap in r²SCAN is usually too narrow, so it needn't be nearer the real one than the gap without.", "The magnetic orders were compared without spin–orbit coupling, which is strong on Os, and can change which is lowest.", "r²SCAN can choose the wrong magnetic order, or give one to a crystal that really has none."], "caution": "The crystal's structure or ground state is in some doubt; see the notes after the results.", "values": {"filled_shells": {"Rb 4p": {"electrons_per_atom": 5.9, "centre_eV": -11.13, "lower_mark_eV": -11.5, "upper_mark_eV": -10.7}, "Ba 5p": {"electrons_per_atom": 5.9, "centre_eV": -13.25, "lower_mark_eV": -13.4, "upper_mark_eV": -12.8}, "Os 5d": {"electrons_per_atom": 5.6, "centre_eV": -3.69, "lower_mark_eV": -6.1, "upper_mark_eV": -0.1}, "O 2p": {"electrons_per_atom": 5.1, "centre_eV": -3.55, "lower_mark_eV": -5.9, "upper_mark_eV": -1.8}}, "shares_within_0.3_eV_of_the_valence_band_top_percent": {"Os 5d": 51, "O 2p": 44, "Ba 5d": 2, "the rest": 3}, "shares_within_0.3_eV_of_the_conduction_band_bottom_percent": {"Os 5d": 53, "O 2p": 30, "Ba 5d": 8, "the rest": 9}, "shares_of_the_highest_filled_state_percent": {"O 2p": 49, "Os 5d": 48, "Ba 5d": 1, "the rest": 2}, "shares_of_the_lowest_empty_state_percent": {"Os 5d": 54, "O 2p": 25, "Ba 5d": 10, "the rest": 12}, "other_spins_edge_below_the_valence_band_top_eV": 1.29, "other_spins_edge_above_the_conduction_band_bottom_eV": 0.56, "top_and_bottom_have_opposite_spins": false}, "structure": {"cell": {"a": 6.459, "c": 7.285}, "sites": [["Rb", "2a", 0, 0, 0], ["Rb", "2c", 0, 0.5, 0.25], ["Ba", "2b", 0, 0, 0.5], ["Os", "2d", 0, 0.5, 0.75], ["O", "8g", 0.1947, 0.2825, 0.7407]], "relaxed_in": "r²SCAN", "starting_structure": "a calculated one from the Alexandria database"}, "ground_state": {"method": "r²SCAN", "program": "our DFT code", "energy_above_hull_meV_per_atom": 34, "magnetic_order": "ferromagnetic", "kind_of_order_is_decided_in_this_method": false}, "notes_on_the_results": {"notes": ["The highest energy at which Rb 4p holds most of the states is −10.73 eV, and the next band begins 4.20 eV above that. The highest energy at which Ba 5p holds most of the states is −13.08 eV, and the next band begins 1.55 eV above that.", "The remaining notes are on the crystal's structure and ground state.", "The magnetic order is undecided, since the lowest states are too close to rank with confidence.", "The gap depends on the order: in r²SCAN and on the same k-points, another state, with opposed spins and no net moment, has a gap that is 0.20 eV wider.", "Without a U, the gap in r²SCAN of a compound with moments on an open d shell can be several times too narrow."]}, "run_times": {"this_property": ["Our DFT code, r²SCAN single point with density of states, 2 runs (8 atoms, 7×7×7 k-mesh, 12×12×12 k-mesh for the density of states, spin-polarised): 41 to 56 s each on 16 vCPUs (Intel Xeon).", "Of these, the runs added for the analysis of the shells (methods run: r²SCAN) used 11 vCPU-minutes.", "Of these, the runs added for the analysis of the band edges (methods run: r²SCAN) used 15 vCPU-minutes.", "A calculation may also rest on runs that weren't added for it."]}}